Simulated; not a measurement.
{"formula": "Ba2Rh3Bi4", "space_group": "Fmmm", "property": "magnetic ground state among collinear orders", "method": {"name": "r²SCAN+rVV10", "program": "dft", "known_error": "On metals with no moment on V to Ni or in an f shell in our tests, it told rightly whether a magnet has a net moment or is an antiferromagnet in 4 of 7, gave moments to 7 of 18 that have no magnetic order, and made weak magnets' moments several times too large. Its competing phases and elements may have used any of our builds. Put on one zero, their energies agreed within 0.13 meV per atom in nine of ten, but about one magnetic run in fifty ended in another state."}, "notes": ["The moments are spins alone, and a site's is that within a sphere whose radius is about 0.4 of its atom's shortest bond.", "A label such as Rh1 counts that element's sites, in the structure's order.", "The values with spin–orbit coupling rest on a further run, with no atom moved and the spins started along c. All the others leave it out.", "The polarisation is averaged over about 0.1 eV.", "The magnetic orders were compared without spin–orbit coupling, which is strong on Rh, and can change which is lowest."], "caution": "Some of these results are doubtful; see the notes after them.", "structure": {"cell": {"a": 6.213, "b": 10.982, "c": 14.216}, "sites": [["Ba", "8i", 0, 0, 0.3722], ["Rh", "4a", 0, 0, 0], ["Rh", "8e", 0.25, 0.25, 0], ["Bi", "16m", 0, 0.1634, 0.1429]], "relaxed_in": "r²SCAN+rVV10", "starting_structure": "a calculated one from the Alexandria database"}, "values": {"magnetic_order": "ferromagnetic", "kind_of_order_is_decided_in_this_method": false, "net_moment_μB_per_formula_unit": 0.78, "magnetisation_T": 0.038, "site_moments_μB": {"Rh1": 0.35, "Rh2": 0.21}, "spin_polarisation_at_fermi_level_percent": 45, "with_spin_orbit": {"sizes_of_spin_moments_μB": {"Rh": 0.24}, "net_spin_moment_μB_per_formula_unit": 0.76}, "without_it_on_the_same_k_points": {"sizes_of_spin_moments_μB": {"Rh": {"from": 0.21, "to": 0.36}}, "net_spin_moment_μB_per_formula_unit": 0.81}, "list_of_orders": [{"order": "parallel spins", "energy_meV_per_magnetic_atom": 0}, {"order": "spins opposed in all of the Rh2–Rh2 pairs at 7.11 Å", "energy_meV_per_magnetic_atom": 0.1}, {"order": "no moments", "energy_meV_per_magnetic_atom": 6.8}]}, "ground_state": {"method": "r²SCAN+rVV10", "program": "dft", "energy_above_hull_meV_per_atom": 83}, "notes_on_the_results": {"notes": ["By their coarse meshes of k-points, the list's energies can be several meV off.", "The magnetic order is undecided, since the lowest states are too close to rank with confidence. One of them has opposed spins and no net moment, and the values are for another. DFT often gives a metal weak moments that the real one lacks, so this one's may not be real.", "No state is clearly lower than this one, of those found from 11 collinear starts. The list's distances and energies, per Rh, are from rougher runs with fewer k-points, on the structure relaxed from parallel spins. With the two compared states relaxed and with the full k-points, the best other state lies 0.1 meV per Rh lower. That is so slight that parallel spins are shown by convention."]}}